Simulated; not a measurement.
{"formula": "RbIn2CrBr6", "space_group": "P2_1/c", "property": "electric field gradients and quadrupole couplings", "method": {"name": "r²SCAN+U+rVV10 (U = 1 eV on Cr)", "program": "dft", "known_error": "In our tests on 74 crystals, none a known magnet or with a U, 83 quadrupole couplings lay typically 10% from the measured ones, but small ones can be far off, and in four salts with nearly degenerate d orbitals Fe's Mössbauer splittings were mostly 1.6 to 3 times too large."}, "notes": ["The gradients are for atoms at rest. Vzz is the tensor's principal value of largest size. A coupling is the size of eQVzz/h, for the isotope's tabulated quadrupole moment Q (Stone, IAEA, INDC(NDS)-0833, 2021). A site's number counts its element's sites in the structure's order.", "Spin–orbit coupling is left out, which can move the gradients at and beside In. In our tests it moved some heavy elements' by next to nothing, and Bi's in Bi₂Se₃ by over half.", "The gradients are those of the magnetic state, whose order, uneven filling of the orbitals or slight distortion can give a site a gradient or an asymmetry that the structure's symmetry forbids. Where it makes a site's atoms differ, the largest is given. An NQR line leaves out the hyperfine field of that order, which would split it.", "The remaining notes are on the crystal's structure and ground state.", "In our tests on five chlorides and bromides, the gap in r²SCAN with a U was up to 1.5 eV too narrow.", "r²SCAN+U+rVV10 can choose the wrong magnetic order, or give one to a crystal that really has none."], "structure": {"cell": {"a": 6.98, "b": 8.751, "c": 11.992, "beta": 119.03}, "sites": [["Rb", "2a", 0, 0, 0], ["In", "4e", 0.1965, 0.0705, 0.7398], ["Cr", "2d", 0.5, 0, 0.5], ["Br", "4e", 0.1697, 0.1459, 0.4767], ["Br", "4e", 0.2689, 0.7371, 0.903], ["Br", "4e", 0.4245, 0.0933, 0.2834]], "relaxed_in": "r²SCAN+U+rVV10 (U = 1 eV on Cr)", "starting_structure": "a calculated one from the Alexandria database"}, "values": {"sites": {"Rb": {"Vzz_1e21_V_per_m2": -2.94, "asymmetry": 0.79, "isotope": "87Rb", "quadrupole_coupling_size_MHz": 9.48, "highest_NQR_line_MHz": 5.21}, "In": {"Vzz_1e21_V_per_m2": 2.0, "asymmetry": 0.13, "isotope": "115In", "quadrupole_coupling_size_MHz": 37.3, "highest_NQR_line_MHz": 6.2}, "Cr": {"Vzz_1e21_V_per_m2": 0.84, "asymmetry": 0.65, "isotope": "53Cr", "quadrupole_coupling_size_MHz": 3.04, "highest_NQR_line_MHz": 1.62}, "Br1": {"Vzz_1e21_V_per_m2": 19.4, "asymmetry": 0.49, "Vzz_axis": "towards a neighbouring Cr", "isotope": "79Br", "quadrupole_coupling_size_MHz": 145, "highest_NQR_line_MHz": 75.5}, "Br2": {"Vzz_1e21_V_per_m2": 25.2, "asymmetry": 0.36, "Vzz_axis": "towards a neighbouring Cr", "isotope": "79Br", "quadrupole_coupling_size_MHz": 188, "highest_NQR_line_MHz": 96.2}, "Br3": {"Vzz_1e21_V_per_m2": 20.1, "asymmetry": 0.7, "Vzz_axis": "towards a neighbouring Cr", "isotope": "79Br", "quadrupole_coupling_size_MHz": 150, "highest_NQR_line_MHz": 80.8}}}, "ground_state": {"method": "r²SCAN+U+rVV10", "program": "dft", "energy_above_hull_meV_per_atom": 71, "magnetic_order": "ferromagnetic"}, "notes_on_the_results": {"notes": ["By Löwdin's projections, Br1's p orbital along the axis of Vzz holds 1.71 electrons, and the two across it 1.84 each on average; Br2's p orbital along the axis of Vzz holds 1.68 electrons, and the two across it 1.88 each on average; Br3's p orbital along the axis of Vzz holds 1.70 electrons, and the two across it 1.86 each on average. These counts move charge from anions to cations, so they compare only between sites with like neighbours, and to about 0.03 electron. In our tests such counts followed large changes of a gradient, but not always those of about 10%."]}, "run_times": {"this_property": ["r²SCAN+U+rVV10 single point with electric field gradients (20 atoms, 96 k-points, spin-polarised): 38 s on 16 vCPUs (AMD EPYC).", "r²SCAN+U+rVV10 single point (20 atoms, 96 k-points, spin-polarised): 1.7 min on 16 vCPUs (Intel Xeon).", "Together these used 37 vCPU-minutes."]}}